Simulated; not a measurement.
{"formula": "ScPuCl6", "space_group": "C2/m", "property": "band gap", "method": {"name": "HSE06, without phonons or spin–orbit coupling", "program": "dft", "known_error": "We have no test on such magnets, and in our tests on four magnetic dioxides of actinides HSE06 missed the measured gap by 0.3 eV on average."}, "notes": ["The least direct gap is taken within one spin.", "HSE06's band edges were sought on its k-mesh, at points where the ground state's bands lie at or near their edges, and where its own levels pointed to a narrower gap. So a place that symmetry doesn't fix is usually taken from those bands, and is only rough.", "Spin–orbit coupling, which is left out, splits a partly filled f shell, and may change this gap markedly.", "Coordinates of k are in the reciprocal axes of the conventional cell.", "The remaining notes are on the crystal's structure and ground state.", "A partly filled 5f shell has several states in r²SCAN, and a calculation can end in one that is up to 0.1 eV per atom above the lowest, with another gap and another ranking of the magnetic orders.", "r²SCAN puts the filled 5f levels of plutonium too high and the empty ones too low, so the real gap may be much wider than r²SCAN's, as it was by 1.5 to 2 eV in our tests of three dioxides.", "r²SCAN+rVV10 can choose the wrong magnetic order, or give one to a crystal that really has none."], "caution": "The crystal's structure or ground state is in some doubt; see the notes after the results.", "structure": {"cell": {"a": 6.57, "b": 10.75, "c": 6.414, "beta": 105.82}, "sites": [["Sc", "2a", 0, 0, 0], ["Pu", "2d", 0, 0.5, 0.5], ["Cl", "4i", 0.2517, 0, 0.7728], ["Cl", "8j", 0.2186, 0.1602, 0.24]], "relaxed_in": "r²SCAN+rVV10", "starting_structure": "a calculated one from the Alexandria database"}, "values": {"band_gap_eV": 3.54, "gap_type": "indirect", "valence_top_at": "Γ", "conduction_bottom_at": "zone-boundary point k = (0, 0, 0.5)", "least_direct_gap_eV": 3.59, "least_direct_gap_at": "near k = (0.25, 1, −0.3)", "band_gap_with_spin_orbit_eV": null}, "ground_state": {"method": "r²SCAN+rVV10", "program": "dft", "energy_above_hull_meV_per_atom": 70, "band_gap_eV": 0.97, "band_gap_with_spin_orbit_eV": 0.77, "magnetic_order": "ferromagnetic", "kind_of_order_is_decided_in_this_method": false}, "notes_on_the_results": {"notes": ["Both edges belong to the majority spin.", "HSE06 with spin–orbit coupling isn't set up here for magnets. The change that the coupling makes in r²SCAN+rVV10 would leave a gap of 3.34 eV, but what it does to this partly filled shell there needn't hold in HSE06.", "The remaining notes are on the crystal's structure and ground state.", "The ground state's moments on plutonium are the spins alone, without the orbital moments that spin–orbit coupling brings. The real moments on plutonium, and their order, may be quite different, or they may vanish.", "The magnetic order is undecided, since the lowest states are too close to rank with confidence.", "The gap depends on the order: in r²SCAN+rVV10 and on the same k-points, another state, with opposed spins and no net moment, has a gap that is 0.07 eV wider."]}, "run_times": {"this_property": ["HSE06 single point with band energies, 2 runs (8 atoms, 30 k-points, bands at 6 k-points, spin-polarised): 2.5 to 3.1 min each on 16 vCPUs (Intel Xeon).", "PBEsol+U single point, 2 runs (8 atoms, 18 k-points, spin-polarised): 11 to 17 s each on 4 vCPUs (Intel Xeon).", "PBEsol+U search for the lowest filling of the orbitals (8 atoms, 18 k-points, spin-polarised, light settings): 37 s on 4 vCPUs (Intel Xeon).", "Together these used 94 vCPU-minutes."]}}